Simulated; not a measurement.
{"formula": "CuO", "space_group": "C2/m", "property": "altermagnetism and spin splitting", "method": {"name": "r²SCAN+U (U = 3 eV on Cu)", "program": "our DFT code", "known_error": "Its classing of a given order agreed with a second analysis for all 137 antiferromagnets in our tests, so it is as sure as the calculated order and structure."}, "notes": ["These values belong to the calculated collinear order, which may well not be the real one, and another order would have others.", "The remaining notes are on the crystal's structure and ground state.", "In our tests on ten oxides and oxychlorides of divalent Cu, the gap in r²SCAN with a U missed measured ones by 0.4 eV on average, and was from 1.0 too narrow to 0.4 too wide.", "r²SCAN+U can choose the wrong magnetic order, or give one to a crystal that really has none."], "caution": "The crystal's structure or ground state is in some doubt; see the notes after the results.", "values": {"is_altermagnet": false, "largest_spin_moment_within_a_sphere_μB": 0.66}, "measured": ["Measured on CuO (C2/c): ordered moment 0.64 μB (for Cu).", "Measured on CuO (C2/c): ordered moment 0.65 μB (for Cu)."], "structure": {"cell": {"a": 5.459, "b": 2.867, "c": 5.524, "beta": 114.92}, "sites": [["Cu", "2a", 0, 0, 0], ["Cu", "2d", 0, 0.5, 0.5], ["O", "4i", 0.1712, 0, 0.7596]], "relaxed_in": "r²SCAN+U (U = 3 eV on Cu)", "starting_structure": "a calculated one from the Alexandria database"}, "ground_state": {"method": "r²SCAN+U", "program": "our DFT code", "energy_above_hull_meV_per_atom": 77, "magnetic_order": "antiferromagnetic"}, "repeats": [{"of": "an analysis of altermagnetism", "report": ["VASP calculated it again in r²SCAN+U, from its magnetic order and with no atom moved. The largest moment in an atom's sphere is 0.70 μB, where it was 0.66.", "Spin symmetry: it isn't an altermagnet, since a translation takes one spin's atoms to the other's, which makes the two spins' bands the same at every k-point. None of the orders that the ground state searched is one.", "VASP made no search of its own for magnetic orders."], "run_times": {"this_calculation": ["Our DFT code, r²SCAN+U single point, 4 runs (8 atoms, spin-polarised): from 5 s (64 k-points, light settings) to 17 s (480 k-points) on 4 vCPUs (AMD EPYC), summing to 38 s.", "Our DFT code, r²SCAN+U search for the lowest filling of the orbitals, 2 runs (8 atoms, 45 k-points, spin-polarised, light settings): 5 to 8 s each on 4 vCPUs (AMD EPYC)."]}}], "notes_on_the_results": {"notes": ["In the calculated order, spins are parallel out to 2.87 Å, and opposed in all of the Cu1–Cu2 pairs at 2.95 Å and in all of the Cu1–Cu1 pairs at 3.08 Å. An element's sites are numbered as they come in the structure. The real crystal's pattern can be another.", "It isn't an altermagnet, since a translation takes one spin's atoms to the other's, which makes the two spins' bands the same at every k-point. None of the orders that were searched is one.", "The remaining notes are on the crystal's structure and ground state.", "The crystal lies 77 meV per atom above another structure of this formula, one from the Materials Project in space group C2/c. That structure was calculated in its measured magnetic order, which our search of orders doesn't reach."]}}